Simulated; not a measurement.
{"formula": "La2MnAuN", "space_group": "P4/mmm", "property": "magnetic ground state among collinear orders", "method": {"name": "r²SCAN", "program": "dft", "known_error": "On metals of V to Ni other than oxides and halides in our tests, it told rightly whether a magnet has a net moment or is an antiferromagnet in 82 of 96, made strong magnets' net moments 14% too large on average, and gave moments to 13 of 22 that have no magnetic order. Its competing phases and elements may have used any of our builds. Put on one zero, their energies agreed within 0.13 meV per atom in nine of ten, but about one magnetic run in fifty ended in another state."}, "notes": ["The moments are spins alone, and a site's is that within a sphere whose radius is about 0.4 of its atom's shortest bond.", "The values with spin–orbit coupling rest on a further run, with no atom moved and the spins started along c. All the others leave it out.", "Plain r²SCAN's moments in the antiferromagnetic metals that we tested were about right where the measured ones are large, but 1 to 2 μB too high where those are about 2 μB or less. Plain r²SCAN also gives moments, small or large, to many metals that have no magnetic order."], "caution": "Some of these results are doubtful; see the notes after them.", "values": {"magnetic_order": "antiferromagnetic", "kind_of_order_is_decided_in_this_method": true, "net_moment_μB_per_formula_unit": 0.0, "site_moments_μB": {"Mn": [2.96, -2.96]}, "with_spin_orbit": {"sizes_of_spin_moments_μB": {"Mn": 2.98}}, "without_it_on_the_same_k_points": {"sizes_of_spin_moments_μB": {"Mn": 2.96}}, "list_of_orders": [{"order": "the ground state's order (spins opposed in all of the Mn–Mn pairs at 3.91 Å, half at 5.26 Å and half at 7.44 Å)", "energy_meV_per_magnetic_atom": -163}, {"order": "spins opposed in all of the Mn–Mn pairs at 3.91 Å, none at 5.26 Å and none at 7.44 Å", "energy_meV_per_magnetic_atom": -158}, {"order": "spins opposed in all of the Mn–Mn pairs at 3.91 Å, 3/4 at 5.26 Å and half at 7.44 Å", "energy_meV_per_magnetic_atom": -158}, {"order": "spins opposed in all of the Mn–Mn pairs at 3.91 Å, 1/4 at 5.26 Å and half at 7.44 Å", "energy_meV_per_magnetic_atom": -158}, {"order": "parallel spins", "energy_meV_per_magnetic_atom": 0}]}, "structure": {"cell": {"a": 5.293, "c": 3.826}, "sites": [["La", "2e", 0, 0.5, 0.5], ["Mn", "1a", 0, 0, 0], ["Au", "1c", 0.5, 0.5, 0], ["N", "1b", 0, 0, 0.5]], "relaxed_in": "r²SCAN", "starting_structure": "a calculated one from the Alexandria database"}, "ground_state": {"method": "r²SCAN", "program": "dft", "energy_above_hull_meV_per_atom": 30}, "notes_on_the_results": {"notes": ["By their coarse meshes of k-points, the list's energies can be several meV off.", "Spins are opposed in all of the Mn–Mn pairs at 3.83 Å and in half at 5.29 Å. The spins form (112) layers 1.7 Å apart, two up and two down. The pairs that N bridges at over 140° are Mn–N–Mn at 3.83 Å (180°), all opposed.", "This is the lowest state found from nine collinear starts. The list's distances and energies, per Mn, are from rougher runs with fewer k-points, on the structure relaxed from parallel spins. With the two compared states relaxed and with the full k-points, this state lies 196 meV per Mn below parallel spins. The list leaves out further states, from −158 up.", "In its magnetic order, a distortion strains the crystal by up to 0.8% and shifts atoms by up to 0.02 Å, which is averaged out in the structure that is given."]}}